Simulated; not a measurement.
{"formula": "Sc2Te3", "space_group": "C2/m", "property": "Seebeck coefficient against doping and temperature", "of": {"carriers": "electrons"}, "method": {"name": "Boltzmann equation at a constant relaxation time, on HSE06's bands with spin–orbit coupling, as our own script fitted them to its levels and r²SCAN's", "program": "The DFT code and BoltzTraP2 26.3.1", "known_error": "In our tests on five undoped semimetals at 300 K, it had the wrong sign in two, and missed the measured coefficients by 8 to 79 μV/K, while it gave another, Fe₂VAl, a false gap of about 1 eV. In later tests with the DFT code on ScAs and WSi₂, whose bands overlap by over 1 eV, it had the right signs, and missed their small coefficients by up to 7 μV/K. In our tests on 16 doped crystals with gaps under 1 eV in r²SCAN, it missed 66 measured coefficients by 20 μV/K in the median, and nine in ten by under 70."}, "notes": ["BoltzTraP2 interpolated the bands from 344 k-points that symmetry leaves distinct, and misses further points near the edges by about 3 meV.", "The undoped values hang on the gap, and the coefficient above all on the assumption that electrons and holes have the same relaxation time.", "Each mass is that of one parabolic band with as many electrons and the same conductivity or Seebeck coefficient. Those are of the electrons alone, and count the undoped crystal's own among them.", "The values without an axis are for grains of all orientations side by side. In so low a symmetry the axes are the conductivity's principal ones, which are found anew at each doping and temperature.", "While one sign of carrier conducts, the coefficient depends on how the relaxation time changes with energy, and not on its length. The second set of values has scattering in proportion to the density of states, which in doped crystals missed measurements by more, nearly always falling short, and sometimes had the wrong sign.", "The highest power factor is sought among the dopings of 10¹⁷ to 10²¹ per cm³ that give the coefficient the carriers' own sign, and leave the Fermi level within 0.5 eV of the gap.", "Doping only moves the Fermi level in the static crystal's bands, which is crude at 10²¹ per cm³. Phonon drag and polarons are left out, and whether the crystal can be so doped or so heated isn't calculated.", "The remaining notes are on the crystal's structure and ground state.", "With spin–orbit coupling a gap in r²SCAN+rVV10 is usually too narrow, so it needn't be nearer the real one than the gap without."], "caution": "The crystal's structure or ground state is in some doubt; see the notes after the results.", "structure": {"cell": {"a": 7.126, "b": 12.337, "c": 7.16, "beta": 109.52}, "sites": [["Sc", "2a", 0, 0, 0], ["Sc", "2d", 0, 0.5, 0.5], ["Sc", "4g", 0, 0.3355, 0], ["Te", "4i", 0.2483, 0, 0.7453], ["Te", "8j", 0.2491, 0.3336, 0.7496]], "relaxed_in": "r²SCAN+rVV10", "starting_structure": "a calculated one from the Alexandria database"}, "values": {"net_doping_per_cm3": [1e+18, 1e+19, 1e+20, 1e+21], "seebeck_coefficient_microvolt_per_K": {"300 K": [-466, -292, -121, -27], "600 K": [-45, -285, -193, -55], "900 K": [-10, -98, -224, -83]}, "seebeck_coefficient_with_scattering_by_density_of_states_microvolt_per_K": {"300 K": [-332, -226, -81, -4], "600 K": [171, -64, -139, -19], "900 K": [138, 104, -127, -36]}, "seebeck_coefficient_by_axis_microvolt_per_K": {"best conducting": {"300 K": [-463, -286, -119, -32], "600 K": [-48, -292, -194, -61], "900 K": [-13, -106, -229, -87]}, "second": {"300 K": [-460, -285, -117, -22], "600 K": [-40, -278, -187, -51], "900 K": [0, -86, -218, -82]}, "third": {"300 K": [-480, -307, -126, -25], "600 K": [-48, -285, -198, -53], "900 K": [-18, -101, -226, -79]}}, "conductivity_over_relaxation_time_1e18_per_ohm_m_s": {"300 K": [0.083, 0.8, 7.7, 56], "600 K": [0.56, 0.91, 7.2, 54], "900 K": [2.1, 2.2, 6.9, 52]}, "conductivity_over_relaxation_time_by_axis_1e18_per_ohm_m_s": {"best conducting": {"300 K": [0.092, 0.89, 8.2, 64], "600 K": [0.59, 0.97, 7.7, 62], "900 K": [2.2, 2.3, 7.5, 59]}, "second": {"300 K": [0.09, 0.87, 8.0, 53], "600 K": [0.58, 0.94, 7.3, 50], "900 K": [2.2, 2.2, 6.8, 48]}, "third": {"300 K": [0.066, 0.65, 6.8, 52], "600 K": [0.51, 0.81, 6.5, 50], "900 K": [1.9, 2.0, 6.3, 47]}}, "undoped_seebeck_coefficient_microvolt_per_K": {"300 K": 36, "600 K": 7, "900 K": 0}, "undoped_seebeck_coefficient_with_scattering_by_density_of_states_microvolt_per_K": {"300 K": 325, "600 K": 188, "900 K": 140}, "undoped_seebeck_coefficient_by_axis_microvolt_per_K": {"best conducting": {"300 K": 28, "600 K": 8, "900 K": -3}, "second": {"300 K": 48, "600 K": 11, "900 K": 10}, "third": {"300 K": 30, "600 K": 0, "900 K": -9}}, "undoped_conductivity_over_relaxation_time_1e18_per_ohm_m_s": {"300 K": 0.021, "600 K": 0.56, "900 K": 2.1}, "undoped_conductivity_over_relaxation_time_by_axis_1e18_per_ohm_m_s": {"best conducting": {"300 K": 0.022, "600 K": 0.59, "900 K": 2.2}, "second": {"300 K": 0.022, "600 K": 0.58, "900 K": 2.2}, "third": {"300 K": 0.018, "600 K": 0.51, "900 K": 1.9}}, "undoped_carriers_of_each_sign_per_cm3": {"300 K": 1.1e+17, "600 K": 3.2e+18, "900 K": 1.3e+19}, "fermi_level_above_the_conduction_band_bottom_eV": {"300 K": [-0.07, -0.01, 0.08, 0.33], "600 K": [-0.14, -0.09, 0.05, 0.32], "900 K": [-0.17, -0.14, 0.0, 0.3]}, "conductivity_mass_in_electron_masses": {"300 K": [0.35, 0.35, 0.37, 0.5], "600 K": [0.38, 0.38, 0.39, 0.52], "900 K": [0.41, 0.42, 0.43, 0.55]}, "seebeck_mass_in_electron_masses": {"300 K": [0.94, 0.95, 0.98, 0.88], "600 K": [0.97, 0.97, 0.98, 0.94], "900 K": [0.97, 0.97, 0.98, 0.97]}, "highest_power_factor_over_relaxation_time_1e10_W_per_m_K2_s": {"300 K": 11, "600 K": 29, "900 K": 45}, "doping_at_that_power_factor_per_cm3": {"300 K": 9e+19, "600 K": 2e+20, "900 K": 3e+20}, "seebeck_coefficient_at_that_power_factor_microvolt_per_K": {"300 K": -130, "600 K": -146, "900 K": -149}, "gap_of_these_bands_eV": 0.22}, "ground_state": {"method": "r²SCAN+rVV10", "program": "dft", "energy_above_hull_meV_per_atom": 0, "magnetic_order": "none"}, "notes_on_the_results": {"notes": ["The bands are r²SCAN's, corrected by a fit to HSE06's own levels at 38 k-points. Near the edges the fit misses a point that is left out of it by about 2 meV, on average.", "The bands have a gap of 0.22 eV, against an overlap of 0.07 eV in r²SCAN with spin–orbit coupling. HSE06 was made self-consistent on a thin k-mesh, which can widen a narrow gap by about 0.05 eV.", "Within 0.3 eV of their bottom, the conduction bands have minima at the zone-boundary point k = (0, 1, 0) (one valley) and at the zone-boundary point k = (0.5, 0.5, −0.5) (2 valleys, 0.01 eV higher). Here k is in the reciprocal axes of the conventional cell. Valleys with a barrier of under 15 meV between them count as one.", "The undoped crystal's own electrons and holes change the coefficient by 10 μV/K or more up to 10¹⁸ per cm³ at 300 K, up to 10¹⁹ at 600 K and up to 10²⁰ at 900 K, and the second set's often at heavier doping and lower temperature too. Those values hang on the gap, and on giving electrons and holes the same relaxation time.", "The remaining notes are on the crystal's structure and ground state.", "In r²SCAN+rVV10, a gap as narrow as this crystal's is often half the real one, or less.", "Spin–orbit coupling takes the ground state's density of states at the Fermi level from 0.00 to 0.02 per eV per atom."]}, "run_times": {"this_property": ["r²SCAN single point, 2 runs (10 atoms): 9 s (32 k-points) and 17 s (135 k-points) on 4 vCPUs (AMD EPYC).", "r²SCAN single point with band energies (10 atoms, 84 k-points, bands at 151 k-points): 14 s on 16 vCPUs (AMD EPYC).", "r²SCAN single point with band energies (10 atoms, 84 k-points, bands at 18 k-points): 16 s on 4 vCPUs (AMD EPYC).", "r²SCAN+SOC single point with band energies, 8 runs (10 atoms, 4×4×4 k-mesh): from 13 s (bands at 8 k-points) to 42 s (bands at 88 k-points) on 16 vCPUs (AMD EPYC), summing to 4.2 min.", "Gaussian-process model of a hybrid's correction to the bands, 3 runs: 1 s each on 4 vCPUs (Intel Xeon), summing to 3 s.", "HSE06+SOC single point with band energies, 3 runs (10 atoms, 18 k-points, light settings): from 89 s to 1.9 min (both of those: bands at 9 k-points) on 16 vCPUs (AMD EPYC), summing to 5.2 min.", "BoltzTraP2, band interpolation and Boltzmann transport (10 atoms, 6 bands, 344 irreducible k-points): 13 s on 4 vCPUs (Intel Xeon).", "BoltzTraP2, band interpolation and search for valleys (10 atoms, 6 bands, 344 irreducible k-points): 11 s on 4 vCPUs (Intel Xeon).", "Together these used 2.6 vCPU-hours."]}}